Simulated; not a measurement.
{"formula": "K3CrS3", "space_group": "C2/m", "property": "effective masses", "method": {"name": "r²SCAN+rVV10 without spin–orbit coupling or phonons, as the bare bands' conductivity masses, averaged over each edge's carriers at 300 K", "program": "The DFT code and BoltzTraP2 26.3.1"}, "notes": ["A carrier's mass is the harmonic mean over directions.", "The distance to the next band is the least at one k-point, among the states within 0.1 eV of the edge.", "The moments are held in their order, which a real crystal may have lost at 300 K. Another order, even of nearly the same energy, can halve or double a heavy mass.", "Values are capped at 50 mₑ. A heavier mass is only rough, and the interpolation's noise can make it far too light.", "The remaining notes are on the crystal's structure and ground state.", "Without a U, the gap in r²SCAN+rVV10 of a compound with moments on an open d shell can be several times too narrow.", "r²SCAN+rVV10 can choose the wrong magnetic order, or give one to a crystal that really has none."], "caution": "Some of these results are doubtful; see the notes after them.", "values": {"electron_mass_mₑ": 7.0, "electron_masses_by_direction_mₑ": {"along b": 3.0, "along a": 11, "normal to the ab plane": "over 50"}, "electron_density_of_states_mass_mₑ": 7.0, "effective_density_of_conduction_states_at_300_K_per_cm3": 4.7e+20, "distance_to_the_next_conduction_band_of_its_spin_eV": 0.0, "hole_mass_mₑ": 27, "hole_masses_by_direction_mₑ": {"along b": 15, "along a": 22, "normal to the ab plane": "over 50"}, "hole_density_of_states_mass_mₑ": 8.7, "effective_density_of_valence_states_at_300_K_per_cm3": 6.4e+20, "distance_to_the_next_valence_band_of_its_spin_eV": 0.05}, "structure": {"cell": {"a": 8.381, "b": 12.487, "c": 7.584, "beta": 101.99}, "sites": [["K", "4g", 0, 0.1773, 0], ["K", "4h", 0, 0.2612, 0.5], ["K", "4i", 0.3898, 0, 0.1401], ["Cr", "4i", 0.1587, 0, 0.641], ["S", "4i", 0.1095, 0, 0.3321], ["S", "8j", 0.2078, 0.3561, 0.2231]], "relaxed_in": "r²SCAN+rVV10", "starting_structure": "a calculated one from the Alexandria database"}, "ground_state": {"method": "r²SCAN+rVV10", "program": "dft", "energy_above_hull_meV_per_atom": 49, "magnetic_order": "antiferromagnetic", "kind_of_order_is_decided_in_this_method": false}, "notes_on_the_results": {"notes": ["Electrons: 3.01 mₑ along b, 11.4 along a and 180 normal to the ab plane, with a harmonic mean of 7.04. Their density-of-states mass, with all bands and valleys, is 7.02 mₑ. At the edge's own wavevector, the next band of its spin lies 0.10 eV higher. Among the states within 0.1 eV of the edge, that vertical distance falls to zero.", "Holes: 15.3 mₑ along b, 22.5 along a and 6100 normal to the ab plane, with a harmonic mean of 27.3. Their density-of-states mass, with all bands and valleys, is 8.70 mₑ. At the edge's own wavevector, the next band of its spin lies 0.13 eV lower. Among the states within 0.1 eV of the edge, that vertical distance falls to about 0.05 eV.", "HSE06 puts a band edge in another valley, so the masses may differ from these.", "The magnetic cell is twice as large as the crystal's primitive cell. That folds the bands, so the next band can be the same one, brought from another wavevector.", "The remaining notes are on the crystal's structure and ground state.", "The magnetic order is undecided, since the lowest states are too close to rank with confidence.", "The gap depends on the order: in r²SCAN+rVV10 and on the same k-points, another state, with a net moment of 3.0 μB per formula unit, has a gap that is 0.19 eV narrower."], "on_the_method": {"known_error": "We have no test on magnets or on bands as narrow as its electrons' and holes', whose masses depend strongly on the functional, and whose real carriers often hop as small polarons."}}, "run_times": {"this_property": ["r²SCAN+rVV10 single point with band energies, 6 runs (28 atoms, 54 k-points, spin-polarised): from 23 s (bands at 1 k-point) to 3.6 min (bands at 320 k-points) on 16 vCPUs (Intel Xeon), summing to 9.8 min.", "BoltzTraP2, band interpolation and Boltzmann transport (28 atoms, 14 bands, 309 irreducible k-points): 3 s on 4 vCPUs (AMD EPYC).", "Together these used 2.6 vCPU-hours."]}}